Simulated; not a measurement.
{"formula": "Ag2In2GeSe6", "space_group": "Cc", "property": "relaxed structure and ground state", "method": {"name": "BLYP", "program": "dft", "in_general": "The crystal is relaxed with density functional theory in a plane-wave PAW code, using BLYP, a GGA functional, with spin. DFT starts from a learned potential's guess (PET-MAD or PET-OMat) where that lies near the starting structure, and from the starting structure too where the guess goes far. A few collinear magnetic orders are tried wherever a moment survives, and the relaxation keeps the starting symmetry unless such an order lowers it. All this is at 0 K, for perfectly ordered crystals, without zero-point energy, spin–orbit coupling, a Hubbard U or long-range dispersion forces."}, "structure": {"cell": {"a": 13.411, "b": 7.892, "c": 13.403, "beta": 108.97}, "sites": [["Ag", "4a", 0, 0.0998, 0], ["Ag", "4a", 0.1953, 0.3029, 0.6476], ["In", "4a", 0.0098, 0.408, 0.302], ["In", "4a", 0.3395, 0.0639, 0.0004], ["Ge", "4a", 0.2677, 0.2263, 0.2464], ["Se", "4a", 0.0067, 0.2566, 0.4834], ["Se", "4a", 0.2003, 0.021, 0.8045], ["Se", "4a", 0.2, 0.2505, 0.0576], ["Se", "4a", 0.2097, 0.4802, 0.313], ["Se", "4a", 0.388, 0.2248, 0.6152], ["Se", "4a", 0.4568, 0.2419, 0.302]], "relaxed_in": "BLYP", "starting_structure": "a measured one from the Crystallography Open Database", "before_relaxation": {"space_group": "Cc", "cell": {"a": 12.692, "b": 7.492, "c": 12.644, "beta": 109.5}, "sites": [["Ag", "4a", 0, 0.089, 0], ["Ag", "4a", 0.2027, 0.2947, 0.6597], ["In", "4a", 0.0205, 0.408, 0.3071], ["In", "4a", 0.3399, 0.0632, 0.0055], ["Ge", "4a", 0.2725, 0.2355, 0.2483], ["Se", "4a", 0.0091, 0.2639, 0.4894], ["Se", "4a", 0.1941, 0.0089, 0.8058], ["Se", "4a", 0.1966, 0.2661, 0.0553], ["Se", "4a", 0.2254, 0.4864, 0.3328], ["Se", "4a", 0.3925, 0.23, 0.62], ["Se", "4a", 0.4647, 0.2465, 0.294]]}}, "values": {"volume_Å3_per_atom": 30.49, "density_g_per_cm3": 4.91, "formation_energy_eV_per_atom": -0.385, "band_gap_eV": 0.43, "least_direct_gap_eV": 0.43, "magnetic_order": "none"}, "measured": ["Measured at an unlisted temperature: a = 12.692 Å, b = 7.492 Å, c = 12.644 Å and β = 109.50° (Krykhovets et al., Journal of Alloys and Compounds, 1999; COD 1509808). The relaxed volume is 18.4% larger. In the measured cell, the relaxed fractional coordinates put every atom within 0.21 Å of its measured place."], "notes_on_the_results": {"notes": ["Relaxed Ag₂In₂GeSe₆: space group Cc, 22 atoms in the primitive cell, 30.49 Å³ per atom, 4.91 g/cm³", "Neighbours: Ag1 has 4 Se at 2.80 to 2.84 Å [AgSe₄, with angles of 88 to 124°]. Ag2 has 4 Se at 2.76 to 3.05 Å [AgSe₄, with angles of 85 to 122°]. In1 and In2 have 4 Se at 2.68 to 2.73 Å [InSe₄ tetrahedron, angles 91 to 118°]. Ge has 4 Se (1 at 2.39, 2 at 2.40 and 1 at 2.42 Å) [GeSe₄ tetrahedron, angles 105 to 114°]. Se1 and Se5 have 2 In at 2.71 to 2.72 Å and 2 Ag at 2.79 to 2.84 Å. Se2, Se3, Se4 and Se6 have 1 Ge at 2.39 to 2.42 Å, 1 In at 2.68 to 2.73 Å and 1 Ag at 2.76 to 3.05 Å. The shortest In–Ge distance is 3.94 Å and Ag–Ge 3.96 Å.", "Formation energy: −0.385 eV per atom, from fcc Ag (space group Fm-3m), tetragonal In (space group I4/mmm), Ge (space group Fd-3m) and trigonal Se (space group P3_121).", "Magnetism: no moments survive from a start with parallel spins.", "Band gap (BLYP): 0.43 eV, direct, at Γ."]}, "run_times": {"this_calculation": ["The learned potential PET-MAD, first guess at the structure, which DFT may not use (22 atoms): 12 s on 4 vCPUs (Intel Xeon).", "BLYP single point (22 atoms, 18 k-points, spin-polarised): 49 s on 4 vCPUs (AMD EPYC).", "BLYP single point, 2 runs (22 atoms): 17 s (64 k-points) and 53 s (120 k-points) on 16 vCPUs.", "BLYP relaxation (22 atoms, 32 k-points, 12 steps): 62 s on 16 vCPUs (Intel Xeon).", "BLYP single point with band energies (22 atoms, 32 k-points, bands at 80 k-points): 1.9 min on 16 vCPUs (Intel Xeon).", "BLYP single point with band energies (22 atoms, 32 k-points, bands at 6 k-points): 35 s on 4 vCPUs (AMD EPYC).", "Together these used 72 vCPU-minutes."]}}